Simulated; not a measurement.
{"formula": "Ir", "space_group": "P6_3/mmc", "property": "orbital make-up of the electronic states", "method": {"name": "r²SCAN, with Löwdin's projections of the states", "program": "our DFT code", "known_error": "In our tests on 61 crystals, our DFT code and VASP agreed within 0.05 eV on a centre and 1 point on a share nine times in ten, but another choice of orbitals often changes a share by 10 to 60% of itself, and typically moves a centre by 0.1 eV, or by 0.3 for an early metal's d and 0.7 for a metal's p."}, "notes": ["Our DFT code projects the states on free atoms' orbitals, made orthogonal by Löwdin's method, and our own script averages over energy, so counts and shares are approximate.", "A shell's centre is the mean energy of the middle 80% of its filled states, over all its element's atoms, and its marks are the means around their 10% and 90% points. Its count includes its share of the bonds, so a formally empty shell has one too.", "Energies are from the Fermi level, and states are counted down to −12 eV. A shell may have gaps between its marks, so its centre is a mean and needn't be a level. Weight in a distant band can pull a mark far out, and the centre too.", "Densities of states are of both spins, and are converged to about 5%, except beside narrow peaks and in dips. Those at the Fermi level are averaged over about 0.1 eV, so beside a steep edge they take in its tail.", "The rest of the states lies in shells that aren't named, such as most elements' outer s, or in no orbital, as between the atoms. Most metals' empty p shells aren't projected on, so their neighbours' counts and shares take in part of that weight.", "These states are calculated without spin–orbit coupling, which would split Ir 5d."], "caution": "The crystal's structure or ground state is in some doubt; see the notes after the results.", "values": {"filled_shells": {"Ir 5d": {"electrons_per_atom": 7.8, "centre_eV": -4.14, "lower_mark_eV": -7.2, "upper_mark_eV": -0.9}}, "states_at_the_fermi_level_per_eV_per_atom": 1.11, "mean_states_per_eV_per_atom_in_ranges_from_the_fermi_level": {"−1.5 to 0 eV": 0.82, "−0.3 to 0 eV": 1.07, "0 to 0.3 eV": 1.23, "0 to 1.5 eV": 1.14}, "shares_at_the_fermi_level_percent": {"Ir 5d": 96, "the rest": 4}, "states_at_the_fermi_level_per_eV_per_atom_of_its_element": {"Ir 5d": 1.07}}, "structure": {"cell": {"a": 2.728, "c": 4.427}, "sites": [["Ir", "2c", "1/3", "2/3", 0.25]], "relaxed_in": "r²SCAN", "starting_structure": "a calculated one from the Alexandria database"}, "ground_state": {"method": "r²SCAN", "program": "our DFT code", "energy_above_hull_meV_per_atom": 90, "magnetic_order": "none"}, "notes_on_the_results": {"notes": ["Within 1.5 eV of the Fermi level the density of states, per eV and atom and averaged over about 0.1 eV, is highest (1.72) at +0.60 eV. It stays above half of that from −0.47 to +1.08 eV. Within 1.5 eV of the Fermi level it is lowest (0.28) at the upper end of that range.", "The remaining notes are on the crystal's structure and ground state.", "Another structure of this formula, a measured one (COD 9008470) in space group Fm-3m, lies 90 meV per atom below the crystal."]}, "run_times": {"this_property": ["Our DFT code, r²SCAN single point with density of states (2 atoms, 1,800 k-points, 11,760-point k-mesh for the density of states): 7 s on 4 vCPUs (AMD EPYC)."]}}